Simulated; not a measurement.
{"formula": "BiVO4", "space_group": "Pbcn", "property": "point defect", "of": {"defect": "Pb on Bi's site"}, "method": {"name": "r²SCAN supercell at one k-point, searched from several starting structures in PBEsol, relaxed in VASP, given its energies by single points in our DFT code, corrected for its size, and set against HSE06's band edges", "program": "VASP 6.6.1 for the supercells' structures, with our DFT code for their energies, our DFT code for the band edges and the permittivity, and pydefect 0.10.1 for the correction", "known_error": "Twenty-four acceptors' levels were 0.26 eV from measured ones on average, and mostly too deep; formation energies were 0.5 eV off for Schottky and Frenkel pairs, nearly all in halides, and a like calculation of neutral oxygen vacancies was 0.8 eV off. All those tests but the oxygen vacancies' had VASP's energies for the supercells, and not our DFT code's. The cells weren't relaxed again in our DFT code, which would usually change the energies only slightly. A capture's relaxation and emission peak are more sensitive to that."}, "notes": ["Charges from +1 to −1 were calculated, in a supercell of 96 atoms whose images lie 10.6 Å apart. There, at one mean-value k-point, away from Γ, VASP relaxed nine defect structures with PBEsol, and then, with r²SCAN, the best at each charge that the defect held. A relaxation stops, often at its first step in the second functional, once it is predicted to gain under 4 meV more in the first or 8 meV in the second, and that gain is counted. One that runs out of steps may have up to 50 meV left. The size correction (after Kumagai and Oba) uses a static permittivity taken as 34 to 189 by axis. In our DFT code's perturbation theory with r²SCAN a polar vibration is too near zero in frequency to fix the permittivity, and that vibration is taken as real and very soft.", "Spin–orbit coupling is left out, and could move a level in the 6p shell of Pb by half an eV or more, though hardly one in its 6s shell.", "Only the nearest neighbours are listed, so longer bonds may be left out. In such a compound of Bi and V, HSE06's gap may be too wide as well as too narrow, and the levels' depths err with it. The edges' error also passes into the formation energies of charged states, and of those with a shallow or localised carrier.", "The remaining notes are on the crystal's structure and ground state.", "A real form can lie above another if it is made at high pressure or temperature. DFT can also misrank two forms, as r²SCAN puts rutile above anatase, and hcp Co above bcc.", "With spin–orbit coupling a gap in r²SCAN is usually too narrow, so it needn't be nearer the real one than the gap without."], "structure": {"cell": {"a": 5.023, "b": 11.979, "c": 5.307}, "sites": [["Bi", "4c", 0, 0.1148, 0.25], ["V", "4c", 0, 0.3935, 0.25], ["O", "8d", 0.1467, 0.3076, 0.0436], ["O", "8d", 0.2442, 0.0343, 0.9154]], "relaxed_in": "r²SCAN", "starting_structure": "a measured one from the Crystallography Open Database"}, "values": {"host_band_gap_eV": 3.73, "stable_charges": [1, -1], "transition_levels": [{"charges": "+1/-1", "above_valence_band_eV": 0.96, "below_conduction_band_eV": 2.77}], "formation_energy_with_fermi_level_at_valence_band_top_eV": {"+1": 0.28, "0": 1.43, "-1": 2.21}, "formation_energy_with_fermi_level_in_mid_gap_eV": 0.34, "growth_for_these_energies": {"favours_the_defect": "most", "chemical_potentials_from_elements_at_0_K_eV": {"Pb": -2.3, "Bi": -2.33}, "in_equilibrium_with": ["O₂ gas at 1000 K and 1 bar", "solid Pb₂V₂O₇ from the Materials Project"]}, "capture_of_a_carrier": {"charge_before": 0, "captures": "electron", "zero_phonon_line_eV": 2.95, "relaxation_energy_eV": 0.63, "mean_phonon_energy_meV": 63, "huang_rhys_factor": 10.0, "classical_barrier_to_nonradiative_capture_eV": 2.14, "emission_peak_if_radiative_eV": 2.32, "emission_width_at_300_K_eV": 0.51}}, "ground_state": {"method": "r²SCAN", "program": "our DFT code", "energy_above_hull_meV_per_atom": 8, "magnetic_order": "none"}, "notes_on_the_results": {"notes": ["Aligned by the mean electrostatic potential, HSE06's valence-band top lies 0.52 eV below r²SCAN's, and its conduction-band bottom 0.46 eV above r²SCAN's, whose gap is 2.76 eV with the supercell's settings. These values leave out spin–orbit coupling, which narrows the ground state's gap by 0.16 eV. Unless it is said below, a deep level stays put while those edges move, so its depth changes by that edge's shift.", "The formation energies and levels are from single points in our DFT code with r²SCAN, at the same k-point, on the structures that VASP relaxed: the perfect cell's and the defect's at charges of +1, 0 and −1, and also as the trapped hole distorts it. The elements' energies are our DFT code's too, as the chemical potentials are. The structures, the spins, the orbitals that decide which states count and the relaxation that follows a capture are VASP's. So are r²SCAN's own gap and band edges above, and the energy by which the perfect crystal traps a carrier, which therefore compares only roughly with the energies here.", "The level (+1/−1) takes more than one electron at once (negative U), and there the charge 0 lies 0.19 eV higher.", "At a charge of −1, it has 8 O at 2.53 to 2.65 Å, where Bi had 8 O at 2.34 to 2.66 Å. At a charge of +1, it has 8 O at 2.24 to 2.82 Å, where Bi had 8 O at 2.34 to 2.66 Å.", "At a charge of 0 the defect can capture an electron from the conduction-band bottom, which frees 2.95 eV. The atoms then move, by 1.9 amu^½ Å in mass-weighted distance, and give 0.63 eV to phonons, so the emission peaks at 2.32 eV. Of that relaxation, 0.29 eV is the correction for the cell's size, mostly for the ions' polarisation beyond it. The motion and its forces are only those within the cell. By the forces that set off that motion, the phonons' mean energy is 63 meV, and so the Huang–Rhys factor is 10. That makes the band 0.47 eV wide at half its height in the cold, and 0.51 eV at 300 K. The two states' parabolas cross 2.1 eV up, which is the classical barrier to capture without light. Any error in HSE06's gap passes into these energies. This capture is at the level (0/−1), 0.78 eV above the valence-band top and 2.95 eV below the conduction-band bottom. That isn't among the levels above, since the state at a charge of 0 misses being stable by 0.19 eV where it comes nearest. In that state, with one unpaired electron and 44% of the atoms' spin on one Pb and two O, it has 8 O at 2.40 to 2.64 Å, where Bi had 8 O at 2.34 to 2.66 Å. Stiff modes rule the phonons' mean energy, so the Huang–Rhys factor is a lower bound. The electron is taken from its band's edge, though by this method it first traps itself in this crystal, by 0.60 eV, which would lower the zero-phonon line by as much. In our tests in GaN, this method's emission peaks were 0.15 to 0.9 eV too low.", "O₂ is taken as no richer than at 1000 K and 1 bar, and all else is at 0 K. With the Fermi level less than 1.52 eV below the conduction-band bottom its energy is below zero, so it would form until it had pushed the Fermi level back.", "The remaining notes are on the crystal's structure and ground state.", "The crystal lies 8 meV per atom above another structure of this formula, one from the Materials Project in space group I4_1/a.", "Without spin–orbit coupling, a wide gap in r²SCAN of an oxide of Bi is typically within about 10% of the measured edge of absorption."]}, "run_times": {"this_property": ["Our DFT code, r²SCAN single point, 6 runs: from 13 s (24 atoms, 32 k-points) to 3.2 min (96 atoms, 1 k-point, spin-polarised) on 4 vCPUs (Intel Xeon), summing to 8.4 min.", "Our DFT code, HSE06 single point with band energies (24 atoms, 36 k-points, bands at 6 k-points): 3.5 min on 16 vCPUs (AMD EPYC).", "Our DFT code, r²SCAN single point with band energies, 2 runs (24 atoms, 64 k-points): 14 s (bands at 4 k-points) and 53 s (bands at 14 k-points) on 4 vCPUs.", "Our DFT code, r²SCAN DFPT Γ-point phonons, permittivity and Born charges with their ground state (24 atoms, 48 k-points, further k-points of its own for the field's response): 6.5 min on 16 vCPUs (Intel Xeon).", "Our DFT code, r²SCAN DFPT Γ-point phonons with their ground state (24 atoms, 192 k-points): 4.4 min on 16 vCPUs (Intel Xeon).", "pydefect, finite-size charge corrections, 18 runs: 2 to 4 s each on 4 vCPUs (AMD EPYC), summing to 55 s.", "Its runs, timed or not, include those on the perfect crystal, and any on an element, but not those behind its hull of competing phases."]}}